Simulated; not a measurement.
{"defect": "interstitial H", "place": "2.4 Å into the Si from interface 2, Si(111) under Si₃N₄", "stack": "Si₃N₄ on Si(111)", "series": ["interstitial H in a stack of Si₃N₄ on Si(111), by its depth at interface 2, Si(111) under Si₃N₄"], "model": "The clean cell has 280 atoms and is 11.5 × 13.3 Å in the plane. It repeats 15 Å of Si and 12 Å of amorphous Si₃N₄, with no vacuum. In the plane the Si has r²SCAN's lattice constant (a = 5.444 Å). The film is one small network of about 2.8 g/cm³, which stands in for the glass. 15% of its atoms are H, which its band edges and permittivity leave out. The channel's atoms with one, two and three bonds to N number 11, 0 and 0 at interface 1, and 11, 0 and 0 at interface 2. The cell has one twofold N atom and one fourfold N atom. The cell is one of 48 networks that were annealed by switching bonds under a model of springs, with 25 H atoms on chosen sorts of site. The learned potential PET-MAD relaxed the lowest, and r²SCAN chose among eight for a low energy, a clean gap, a small field in the channel and a usual density. The cell was aged until 47 anneals and pushes with PET-MAD proposed nothing that r²SCAN put 0.01 eV lower. r²SCAN then relaxed its atoms and its period. A real interface has many local structures, and this is only one.", "method": "Plane-wave PAW DFT in our DFT code, with waves that fade out about a cutoff of 510 eV and end at 561, the one k-point (¼, ¼, ¼) and 0.01 eV of Gaussian smearing. The meta-GGA r²SCAN and the screened hybrid HSE06 each relaxed all the atoms, at a fixed lattice. The learned potential PET-MAD, which knows no charge, relaxed 60 starts near this site and proposed 18 forms. Rough neutral single points, and then the relaxed states' orbitals, suggested which charges could be stable with the Fermi level between about -0.2 and 1.4 eV on HSE06's scale below. No charge past ±4 was tried, nor past ±2 in a cell that differs from the clean one only by an O atom or an added H. r²SCAN relaxed the likeliest forms, and some that were built by rule, with the charge +1, 0 or −1. In each charge that it held, it also relaxed any new form among the lowest two that another learned potential found from those forms and 32 or more distortions. That search had two rounds, whose starts and forms are counted together, repeats included. The second had more and other distortions, and handed up to twice as many forms to r²SCAN. HSE06 relaxed the lowest of them and further starts, with the charge +1, 0 or −1. Each charge's lowest state was then solved again, in every functional, with a free spin and a search for lower electronic states. A charge counts only if it stays at the defect. Its periodic images are removed by this study's own solution of Komsa and Pasquarello's model, with a Gaussian charge and a fitted dipole between layers of calculated permittivity, lined up at the far atoms. As a check, HSE06 relaxed each state again in a cell of twice the area, without that search. A layer's band edges are calculated apart, in the same functional on a k-mesh, and lined up by the potential at its inner atoms. They are the bulk material's, and lack a thin layer's confinement, though a monolayer's are those of the lone sheet. A crystal's have r²SCAN's shift from spin–orbit coupling, which nothing else has, and a glass's lie in the tails of its bands. No energy has vibrations or temperature.", "known_errors": "Against 10 measured levels of dangling bonds at Si and SiC under SiO₂, HSE06 was 0.58 eV off on average (28% of the gap). That failed our check, as it did no better between like cases than predicting no change. On Si its +1/0 levels were on average 0.31 eV too low (28%), and its 0/−1 levels 0.13 eV too high (12%). On SiC those of a C adatom over a second-layer C, which may not be the measured centre, were 2.01 eV too high (62%). Against 46 measured levels of main-group defects in bulk crystals, placed in the middle of such stacks' channels, HSE06 gave a value for 43, and was 0.13 eV off on average (7% of the gap). That missed our marks, but beat predicting no change between like cases. Against 24 measured levels of transition metals placed likewise, HSE06 was 0.18 eV off on average (13% of the gap). That passed our check. Against 9 measured levels in insulators, which are less surely assigned, HSE06 gave a value for 7, and was 0.54 eV off on average (8% of the insulator's calculated gap), mostly too low. That missed our marks, but beat predicting no change between like cases. Against 36 measured valence offsets at insulators, HSE06 was 0.73 eV off on average (36% of their size), mostly too low. That missed our marks, but beat predicting no change between like cases. HSE06's isotropic hyperfine couplings were a median of 22% from 9 measured ones. That missed our marks, but beat predicting no change between like cases. This stack's HSE06 barrier for holes from Si into amorphous Si₃N₄, as a mean over its interfaces, is 0.50 eV (26%) under the median of 5 laboratories' measurements. This stack's HSE06 barrier for electrons from the valence edge of Si into amorphous Si₃N₄, as a mean over its interfaces, is 0.13 eV (4%) under one laboratory's measurement. At the nitride's K centre (a dangling bond on Si with three N behind it), HSE06 had the neutral's spin on that Si, as measured, at 6 of 6 sites, and the measured negative U at 2 of 6 sites (with no value at 1). The mean of its two levels was 1.22 eV too low (27% of the gap). This is no independent check. A 4×4 k-mesh moved r²SCAN's formation energies of seven defects by up to 0.03 eV (about 1%) in a stack on Si that is 12 Å wide, and a Si vacancy's by 0.18 eV (about 5%) in one of 11 Å. The search for forms had one round unless the method says two, and it can miss a lower one, above all in a glass. After one round, a harder search put some charge over 0.1 eV lower in r²SCAN in 18 of 70 random defects, by 0.55 eV on average (19% of those formation energies) and up to 1.3. After two, a third round did so in 8 of 50 others, by 0.47 eV on average (23% of those formation energies) and up to 1.0. A state with fewer than two unpaired electrons had our DFT code's light search for lower electronic states, and its standard one lowered none of 180 such states. In 139 defects, VASP's r²SCAN levels on the same structures differed by 0.02 eV on average (0.8% of the first layer's HSE06 gap).", "notes": ["At a level outside the gap of Si, one of the two charges would in time give its carrier to those bands. It stays at the defect here, since this thin cell's gap is wider or its own atoms hold it."], "conventions": "Edges, levels and orbitals count from each functional's own valence edge of Si, where that layer comes nearest to the defect. A formation energy has the Fermi level there, and exchanges atoms with H₂ molecules. Atoms keep their numbers in the clean stack. The near atoms' places count from the defect's centre, with z across the layers. Each is at its periodic image nearest that, so a bond may cross the cell's edge. An IAO charge is an atom's charge in our DFT code's intrinsic atomic orbitals. A distortion includes any shift of whole layers against each other, which so small a cell can exaggerate.", "band_edges_eV": {"HSE06": {"Si": {"valence": 0.0, "conduction": 1.13}, "amorphous Si₃N₄": {"valence": -1.33, "conduction": 3.11}}, "HISS": {"Si": {"valence": 0.0, "conduction": 1.41}, "amorphous Si₃N₄": {"valence": -1.62, "conduction": 3.66}}, "TASK": {"Si": {"valence": 0.0, "conduction": 1.0}, "amorphous Si₃N₄": {"valence": -1.21, "conduction": 3.3}}, "r²SCAN": {"Si": {"valence": 0.0, "conduction": 0.76}, "amorphous Si₃N₄": {"valence": -0.98, "conduction": 2.57}}, "G₀W₀ from HSE06, in the bulk crystal, on HSE06's scale, with no like correction to the defect's levels": {"known_error": "G₀W₀'s edges aren't shown to be better than the hybrids'. It has no vertex terms or vibrations, its gap of Si is 1.41 eV, or 26% over the 1.12 measured at room temperature, and a start from r²SCAN made seven crystals' gaps 6 to 15% narrower.", "Si": {"valence": -0.55, "conduction": 0.86}}}, "lowest held charges as the Fermi level rises through the gap of Si": {"HSE06": ["+1"], "HISS": ["+1"], "TASK": ["+1"], "r²SCAN": ["+1"]}, "charge_transition_levels": [{"charges": "+1/0", "eV": {"HSE06": 1.74, "HISS": 1.98, "TASK": 1.42, "r²SCAN": 1.34}, "against Si": {"over the conduction edge": ["HSE06", "HISS", "TASK", "r²SCAN"]}, "in_HSE06": {"both_charges_can_be_the_lowest": false, "mass_weighted_distortion_angstrom_root_u": 7.6, "note": "The two charges differ in their bonds, so the distortion and any relaxation energy include that rebonding, which may have a barrier.", "from the edges of Si, eV": {"over_valence": 1.74, "under_conduction": -0.62}, "from the edges of amorphous Si₃N₄, eV": {"over_valence": 3.07, "under_conduction": 1.37}, "at the fixed atoms of charge 0": {"vertical_level_eV": 0.63, "relaxation_energy_eV": 1.11}, "eV in a cell of twice the area": 1.7}}, {"charges": "+1/−1", "eV": {"HSE06": 1.38, "HISS": 1.67, "TASK": 1.16, "r²SCAN": 1.1}, "against Si": {"over the conduction edge": ["HSE06", "HISS", "TASK", "r²SCAN"]}, "in_HSE06": {"both_charges_can_be_the_lowest": true, "mass_weighted_distortion_angstrom_root_u": 6.4, "note": "The two charges differ in their bonds, so the distortion and any relaxation energy include that rebonding, which may have a barrier.", "from the edges of Si, eV": {"over_valence": 1.38, "under_conduction": -0.25}, "from the edges of amorphous Si₃N₄, eV": {"over_valence": 2.71, "under_conduction": 1.74}, "eV in a cell of twice the area": 1.35}}, {"charges": "0/−1", "eV": {"HSE06": 1.01, "HISS": 1.37, "TASK": 0.9, "r²SCAN": 0.86}, "against Si": {"in the gap": ["HSE06", "HISS", "TASK"], "over the conduction edge": ["r²SCAN"]}, "in_HSE06": {"both_charges_can_be_the_lowest": false, "mass_weighted_distortion_angstrom_root_u": 5.5, "note": "The two charges differ in their bonds, so the distortion and any relaxation energy include that rebonding, which may have a barrier.", "from the edges of Si, eV": {"over_valence": 1.01, "under_conduction": 0.12}, "from the edges of amorphous Si₃N₄, eV": {"over_valence": 2.34, "under_conduction": 2.1}, "at the fixed atoms of charge −1": {"vertical_level_eV": 0.37, "relaxation_energy_eV": 0.64}, "eV in a cell of twice the area": 1.0}}], "U = E(q+1) + E(q−1) − 2E(q), in eV, by q": {"0": {"HSE06": -0.73, "HISS": -0.61, "TASK": -0.52, "r²SCAN": -0.49}}, "charge_states": [{"charge": "+1", "formation_energy_eV": {"HSE06": -0.48, "HISS": -0.73, "r²SCAN": -0.19}, "in_HSE06": {"net_spin_moment_mu_B": 0, "atoms": [{"atom": "H281", "bonds_angstrom": {"Si32": 1.524}, "iao_charge": -0.14}, {"atom": "Si20", "bonds_angstrom": {"N161": 1.912, "Si12": 2.363, "Si9": 2.403, "Si3": 2.428}, "bond_angles_degrees": [88.4, 90.6, 103.3, 118.1, 120.2, 120.3], "iao_charge": 0.26, "iao_charge_in_the_clean_stack": 0.0}, {"atom": "Si32", "bonds_angstrom": {"H281": 1.524, "Si40": 2.346, "Si45": 2.353, "Si41": 2.361}, "bond_angles_degrees": [103.9, 106.1, 108.4, 111.7, 112.5, 113.5], "iao_charge": 0.13, "iao_charge_in_the_clean_stack": -0.04}], "new_bonds_angstrom": {"Si20–N161": 1.91, "Si32–H281": 1.52}, "broken_bonds_angstrom": {"Si20–Si32": 3.61}, "largest_move_of_a_host_atom_angstrom": {"within 5 Å": 0.84, "beyond": 0.18}, "included_correction_for_periodic_images_eV": 0.06, "near_atoms_angstrom": {"Si15": [-0.05, 0.07, -1.2], "Si27": [-0.03, 0.06, 1.29], "Si2": [-0.08, -2.24, -1.89], "Si11": [1.93, 1.27, -1.82], "Si3": [-2.09, 1.03, -2.02], "Si39": [1.87, -1.0, 2.25], "Si42": [-1.93, -1.0, 2.28], "Si40": [0.03, 2.26, 2.21], "Si18": [1.8, -3.24, -0.81], "Si13": [-1.91, -3.21, -0.67], "Si16": [3.76, 0.12, -0.86], "H281": [-1.94, 3.4, 0.12], "Si21": [-3.9, 0.07, -0.81], "Si30": [1.86, -3.23, 1.53], "Si17": [1.98, 3.45, -0.94], "Si32": [-1.93, 3.41, 1.65], "Si20": [-1.99, 3.46, -1.96], "Si9": [0.13, 4.58, -1.83], "Si45": [-3.9, 2.3, 2.31], "N161": [-2.07, 3.95, -3.81], "Si12": [-3.99, 4.65, -1.54], "Si41": [-1.91, 5.65, 2.39]}}, "change of HSE06's formation energy in a cell of twice the area, eV": 0.03, "higher_forms_without_the_electronic_search": {"r²SCAN": [{"eV_higher": 0.68, "net_spin_moment_mu_B": 0, "new_bonds_angstrom": {"Si2–H281": 1.69, "Si13–H281": 1.59}, "broken_bonds_angstrom": {"Si2–Si13": 3.2}}, {"eV_higher": 0.9, "net_spin_moment_mu_B": 0, "new_bonds_angstrom": {"Si15–H281": 1.64, "Si27–H281": 1.71}, "broken_bonds_angstrom": {"Si15–Si27": 3.34}}, {"eV_higher": 0.98, "net_spin_moment_mu_B": 0, "new_bonds_angstrom": {"Si3–H281": 1.61, "Si15–H281": 1.59}, "broken_bonds_angstrom": {"Si3–Si15": 3.18}}, {"eV_higher": 1.16, "net_spin_moment_mu_B": 0, "new_bonds_angstrom": {"Si32–H281": 1.6, "Si45–H281": 1.6}, "broken_bonds_angstrom": {"Si32–Si45": 3.18}}, {"eV_higher": 1.98, "net_spin_moment_mu_B": 0, "new_bonds_angstrom": {"Si27–H281": 1.56}, "broken_bonds_angstrom": {"Si27–Si39": 2.77}}]}}, {"charge": "0", "formation_energy_eV": {"HSE06": 1.26, "HISS": 1.25, "r²SCAN": 1.15}, "in_HSE06": {"net_spin_moment_mu_B": 1, "atoms": [{"atom": "H281", "bonds_angstrom": {"Si15": 1.649, "Si27": 1.777}, "bond_angles_degrees": [175.5], "iao_charge": -0.09}, {"atom": "Si27", "bonds_angstrom": {"H281": 1.777, "Si39": 2.321, "Si40": 2.326, "Si42": 2.33}, "bond_angles_degrees": [103.6, 103.6, 104.8, 114.1, 114.3, 114.7], "iao_charge": 0.01, "iao_charge_in_the_clean_stack": 0.0}, {"atom": "Si15", "bonds_angstrom": {"H281": 1.649, "Si3": 2.338, "Si2": 2.347, "Si11": 2.36}, "bond_angles_degrees": [95.5, 97.7, 100.2, 112.4, 120.9, 121.2], "iao_charge": -0.03, "iao_charge_in_the_clean_stack": -0.07}], "new_bonds_angstrom": {"Si15–H281": 1.65, "Si27–H281": 1.78}, "broken_bonds_angstrom": {"Si15–Si27": 3.42}, "largest_move_of_a_host_atom_angstrom": {"within 5 Å": 0.49, "beyond": 0.2}, "hirshfeld_spins": {"Si27": 0.29, "Si15": 0.25}, "hyperfine_couplings_MHz": [{"atom": "Si27", "isotope": "Si-29", "isotropic": -252.5, "principal_values": [-341.9, -208.0, -207.6]}, {"atom": "Si15", "isotope": "Si-29", "isotropic": -118.1, "principal_values": [-199.3, -77.7, -77.4]}, {"atom": "H281", "isotope": "H-1", "isotropic": -82.6, "principal_values": [-102.5, -102.4, -42.9]}, {"atom": "Si40", "isotope": "Si-29", "isotropic": 10.4, "principal_values": [9.3, 10.5, 11.4]}], "localised_orbitals": [{"eV": 0.68, "spin": "up", "filling": 1.0, "share_on_the_near_atoms": 0.69, "largest_shares": {"Si27": 0.22, "Si15": 0.18, "H281": 0.13}}], "included_correction_for_periodic_images_eV": 0.0, "near_atoms_angstrom": {"H281": [0.0, 0.0, 0.0], "Si15": [-0.01, 0.08, -1.65], "Si27": [-0.01, 0.05, 1.78], "Si2": [-0.06, -2.25, -1.98], "Si11": [1.98, 1.31, -1.92], "Si3": [-2.1, 1.07, -2.0], "Si39": [1.94, -1.05, 2.37], "Si40": [0.0, 2.33, 2.26], "Si42": [-1.98, -1.04, 2.39], "Si13": [-1.89, -3.19, -0.68], "Si18": [1.79, -3.23, -0.83], "Si16": [3.75, 0.12, -0.87], "Si21": [-3.88, 0.03, -0.8], "Si20": [-1.92, 3.36, -1.12], "Si30": [1.86, -3.24, 1.53], "Si17": [1.99, 3.46, -0.94], "Si32": [-1.91, 3.37, 1.34]}}, "change of HSE06's formation energy in a cell of twice the area, eV": -0.01, "higher_forms_without_the_electronic_search": {"r²SCAN": [{"eV_higher": 0.36, "net_spin_moment_mu_B": 1, "new_bonds_angstrom": {"Si27–H281": 1.66, "Si42–H281": 1.64}, "broken_bonds_angstrom": {"Si27–Si42": 3.29}}, {"eV_higher": 0.41, "net_spin_moment_mu_B": 1, "new_bonds_angstrom": {"Si27–H281": 1.69, "Si40–H281": 1.6}, "broken_bonds_angstrom": {"Si27–Si40": 3.28}}, {"eV_higher": 0.48, "net_spin_moment_mu_B": 1, "new_bonds_angstrom": {"Si13–H281": 1.6}}, {"eV_higher": 0.54, "net_spin_moment_mu_B": 1, "new_bonds_angstrom": {"Si27–H281": 1.58}}, {"eV_higher": 0.59, "net_spin_moment_mu_B": 1, "new_bonds_angstrom": {"Si15–H281": 1.6}}]}}, {"charge": "−1", "formation_energy_eV": {"HSE06": 2.27, "HISS": 2.62, "r²SCAN": 2.0}, "in_HSE06": {"net_spin_moment_mu_B": 0, "atoms": [{"atom": "H281", "bonds_angstrom": {"Si27": 1.648}, "iao_charge": -0.23}], "new_bonds_angstrom": {"Si27–H281": 1.65}, "largest_move_of_a_host_atom_angstrom": {"within 5 Å": 0.38, "beyond": 0.07}, "localised_orbitals": [{"eV": 0.43, "spin": "both", "filling": 1.0, "share_on_the_near_atoms": 0.58, "largest_shares": {"Si39": 0.18, "H281": 0.11, "Si27": 0.07, "Si40": 0.05}}], "included_correction_for_periodic_images_eV": 0.09, "near_atoms_angstrom": {"Si27": [-0.32, 0.24, 1.14], "Si15": [-0.02, 0.03, -1.27], "H281": [-1.65, 1.02, 0.56], "Si39": [1.72, -0.93, 2.21], "Si2": [-0.06, -2.26, -1.91], "Si11": [1.94, 1.27, -1.84], "Si3": [-2.08, 1.03, -1.92], "Si40": [0.02, 2.33, 2.18], "Si42": [-1.97, -1.03, 2.29], "Si13": [-1.9, -3.22, -0.67], "Si18": [1.8, -3.26, -0.8], "Si16": [3.75, 0.12, -0.85], "Si21": [-3.9, 0.02, -0.79], "Si30": [1.85, -3.19, 1.55], "Si20": [-1.92, 3.34, -1.09], "Si17": [1.99, 3.45, -0.93], "Si32": [-1.91, 3.39, 1.35]}}, "change of HSE06's formation energy in a cell of twice the area, eV": -0.02, "higher_forms_without_the_electronic_search": {"r²SCAN": [{"eV_higher": 0.05, "net_spin_moment_mu_B": 0, "new_bonds_angstrom": {"Si20–H281": 1.65}}, {"eV_higher": 0.28, "net_spin_moment_mu_B": 0, "new_bonds_angstrom": {"Si15–H281": 1.64, "Si27–H281": 1.83}, "broken_bonds_angstrom": {"Si15–Si27": 3.47}}]}}], "agreement_of_the_functionals": {"formation_energies_of_one_sign": "3 of 3"}, "run_times": ["r²SCAN relaxation in our DFT code, 23 runs (280 to 281 atoms): 68 to 531 s each on 16 vCPUs (AMD EPYC, AMD EPYC 9755, Intel Xeon, Intel Xeon 6975P-C).", "search of the defect's forms with the learned potential PET-MAD, 2 runs (281 atoms): 417 to 514 s each on 16 vCPUs (AMD EPYC, Intel Xeon).", "r²SCAN single point with a search for lower states in our DFT code, 4 runs (280 to 281 atoms): 115 to 209 s each on 16 vCPUs (AMD EPYC).", "r²SCAN rough single points on the proposed forms in our DFT code, 5 runs (281 atoms): 33 to 403 s each on 16 vCPUs (AMD EPYC, Intel Xeon).", "relaxations with a learned potential, and not DFT, 6 runs (281 atoms): 5 to 14 s each on one shared H100.", "HSE06 relaxation in our DFT code, 4 runs (280 to 281 atoms): 313 to 1,297 s each on 16 vCPUs (AMD EPYC, AMD EPYC 9755, Intel Xeon 6975P-C).", "HSE06 single point with a search for lower states in our DFT code (280 atoms): 31 s on one H200.", "HSE06 single point with a search for lower states in our DFT code, 5 runs (281 atoms): 502 to 1,157 s each on 32 vCPUs (AMD EPYC, Intel Xeon).", "HISS single point with a search for lower states in our DFT code, 3 runs (281 atoms): 616 to 1,191 s each on 32 vCPUs (AMD EPYC, Intel Xeon).", "HISS single point with a search for lower states in our DFT code (280 atoms): 64 s on one H200.", "TASK single point with a search for lower states in our DFT code, 4 runs (280 to 281 atoms): 109 to 526 s each on 16 vCPUs (AMD EPYC, Intel Xeon).", "HSE06 relaxation in our DFT code (560 atoms): 37 s on one H200.", "HSE06 relaxation in our DFT code, 3 runs (561 atoms): 41 to 81 s each on one H100."]}